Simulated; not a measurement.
{"formula": "SnMoO4", "space_group": "Cmmm", "property": "quasiparticle band gap", "method": {"name": "G₀W₀ from r²SCAN+U, without phonons or spin–orbit coupling", "program": "VASP 6.6.1", "known_error": "We have no test of this start against measurement, and in our tests on 16 magnetic insulators of 3d metals, G₀W₀ from r²SCAN missed the measured gap, mostly an optical one, by 0.35 eV on average and by 1.1 at worst, and was usually too narrow, but in one more, which r²SCAN leaves nearly without a gap, it was 2.3 eV too narrow."}, "notes": ["The remaining notes are on the crystal's structure and ground state.", "Without a U, r²SCAN can turn an insulating oxide or halide with moments into a metal.", "r²SCAN can give a metal moments that are too large, or that the real one lacks, and can choose the wrong order."], "caution": "The crystal's structure or ground state is in some doubt; see the notes after the results.", "structure": {"cell": {"a": 6.681, "b": 6.648, "c": 3.196}, "sites": [["Sn", "2a", 0, 0, 0], ["Mo", "2c", 0.5, 0, 0.5], ["O", "4h", 0.1971, 0, 0.5], ["O", "4i", 0, 0.3108, 0]], "relaxed_in": "r²SCAN", "starting_structure": "a calculated one from the Alexandria database"}, "values": {"band_gap_eV": null}, "ground_state": {"method": "r²SCAN", "program": "our DFT code", "energy_above_hull_meV_per_atom": 98, "band_gap_eV": 0.0, "band_gap_with_spin_orbit_eV": 0.0, "magnetic_order": "ferromagnetic", "kind_of_order_is_decided_in_this_method": false}, "notes_on_the_results": {"notes": ["G₀W₀ gives no result, since VASP's run in r²SCAN+U ended with no gap, and so would screen the crystal as a metal.", "The remaining notes are on the crystal's structure and ground state.", "Learned potentials relaxed some other structures of this formula and put them higher, and DFT didn't calculate them, so one may still be lower.", "The magnetic order is undecided, since the lowest states are too close to rank with confidence."]}, "run_times": {"this_property": ["VASP, ground state for G₀W₀, unfinished (6 atoms, 8 k-points): 33 s on 16 vCPUs (AMD EPYC)."]}}